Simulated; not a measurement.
{"material": "amorphous SiO₂/largely crystalline HfO₂ with an oxide layer of 50% B and 50% Zr", "family": "dipole layers between amorphous silica and largely crystalline hafnia", "design": {"dopant": "B", "codopant": "Zr", "share": 50}, "added_cations_1e14_per_cm2": {"B": 3.63, "Zr": 3.63}, "method": "Learned potentials made this structure. NEP89 quenched the two films, and PET-MAD relaxed them, and then, with every mass set to 25 u, melted the middle of the stack at 5000 K, held it at 3200 K for 4.5 ps, cooled it to 1400 K in 9 ps and then to 100 K, and relaxed it. r²SCAN at 500 eV (PAW, Γ point, dipole correction) then relaxed it for up to 12 steps, towards 0.12 eV/Å. Atoms tagged 0 stayed where the potentials put them, and those tagged 2 moved as one body. The undoped stacks' and crystalline oxides' values were calculated beforehand in the DFT code, with the same PAW files. A threshold shift is the vacuum step of a blank, which is the same stack with a layer of HfO₂, less this stack's.", "check_against_measurements": "This method missed its check: for six elements, differences between mean shifts were 0.32 V off, where 0.25 was allowed and predicting no change gives 0.44. That supports a large change's direction, and not its size. The other quantities are unchecked. No measured shift was compared for B. No measured shift was compared for Zr.", "limits": "There is no silicon channel, gate metal or fixed charge, and the layer was put at the interface by hand. The potentials have no explicit long-range electrostatics. PET-MAD's energies favour large dipoles more than r²SCAN's do, so it probably exaggerates differences between layers. The slab's free faces can set its gap. The melt's height is fixed by an assumed volume for each oxide, which the added thickness mostly repeats.", "note": "This is one small glass. Its step scatters from glass to glass by 0.6 to 1.2 V, depending on the layer, so only the mean of many is a prediction. A state's shares are as the DFT code divides it among the atoms, and another division would give other shares.", "zero_of_the_shifts": "The blank only adds HfO₂ to HfO₂, which should shift nothing, yet its vacuum step lies 0.26 ± 0.05 V from that of the stack with no layer, for an unknown cause. So the zero of these shifts is unsure by about that much, and those from the blank were mostly more negative than the measured ones. This layer's mean shift is negative from the blank and positive from the stack with no layer, so the calculation doesn't show which way it moves a threshold.", "threshold_shift_of_all_cells_V": {"mean": -0.126, "standard_error": 0.064, "cells": 127, "mean_from_the_stack_with_no_layer": 0.138}, "r2SCAN": {"vacuum_step_hafnia_less_silica_eV": -1.289, "slab_gap_eV": 4.291, "highest_filled_state_shares": {"O": 0.94, "Si": 0.0, "Hf": 0.01, "Zr": 0.03, "B": 0.03}, "lowest_empty_state_shares": {"O": 0.4, "Si": 0.0, "Hf": 0.59, "Zr": 0.01, "B": 0.0}, "threshold_shift_V": -0.572, "largest_force_left_eV_per_angstrom": 0.084, "dopants": {"B": {"effective_coordination_number": 2.84, "oxygen_bond_angstrom": 1.368, "share_of_its_oxygens_on_Si": 0.27, "share_of_its_oxygens_on_Hf": 0.45}, "Zr": {"effective_coordination_number": 5.38, "oxygen_bond_angstrom": 2.057, "share_of_its_oxygens_on_Si": 0.11, "share_of_its_oxygens_on_Hf": 0.68}}, "Si_O_Si_bridges": 45, "oxygens_on_one_Si": 6, "O_O_bonds": 0}, "structure_from_the_learned_potentials": {"cell_angstrom": [10.5, 10.5, 29.0], "elements": "O O O O Si O Si O O O O O Si O O Si Si Si O Si Si O O O Si O Si O O Si O O O Si O O O O O Si Si O O Si O O O O O Si Si O O O O O O Si Si O Si O O O Si Si O O Si O O Si O Hf Hf O O O O O O O O O O O O Hf O O Hf Hf O O O Hf Hf O O Hf O Hf Hf O Hf Hf Hf Hf O O Hf O Hf O O O O O O O O O O Hf O O O O Hf Hf Hf Hf O O O O Hf O Hf O O Hf O O O Zr B Zr O O B O Zr O O O O O O O Zr O B O O B", "tags": "0100111100100001010001101111000100100000111011001000101111110001101011012121122222111221122212221112111211211122221211112111212221121222222121111111111111111111111111", "positions_angstrom": [[7.958, 3.794, 7.712], [6.053, 8.434, 10.1], [5.118, 6.359, 5.412], [9.864, 5.05, 6.161], [2.885, 9.732, 9.595], [0.76, 2.884, 9.817], [3.356, 4.504, 10.985], [6.064, 10.082, 12.036], [9.252, 0.925, 7.863], [0.346, 1.408, 5.73], [4.789, 4.202, 11.648], [6.62, 9.999, 7.726], [1.799, 3.466, 8.674], [5.679, 4.941, 7.501], [5.818, 0.955, 5.553], [0.196, 7.712, 12.194], [1.825, 1.175, 6.408], [5.898, 8.491, 11.737], [1.164, 7.209, 6.619], [4.845, 2.131, 6.104], [5.746, 4.946, 5.868], [6.461, 3.731, 9.761], [6.574, 2.273, 11.857], [1.703, 10.051, 6.413], [0.95, 1.422, 10.489], [1.727, 7.234, 12.614], [8.048, 6.385, 11.846], [7.359, 4.903, 11.991], [5.318, 7.782, 7.741], [0.31, 5.913, 7.193], [3.46, 8.271, 6.067], [2.221, 3.887, 11.979], [8.858, 8.914, 8.892], [5.643, 9.071, 8.675], [2.8, 8.837, 10.908], [2.117, 8.838, 8.492], [7.311, 4.863, 5.403], [4.976, 3.59, 5.352], [1.847, 2.175, 7.696], [2.095, 8.552, 6.894], [9.401, 7.487, 9.482], [9.717, 0.681, 15.114], [7.8, 0.506, 10.289], [9.296, 1.217, 6.234], [9.505, 6.628, 12.582], [3.152, 3.843, 9.497], [4.357, 10.012, 8.993], [9.771, 6.56, 8.218], [8.271, 6.628, 10.253], [6.4, 3.652, 8.185], [5.002, 7.804, 6.141], [8.697, 2.614, 5.658], [0.105, 7.763, 10.544], [8.28, 0.032, 5.684], [10.288, 0.371, 10.173], [8.15, 0.692, 13.094], [4.538, 7.787, 12.321], [8.982, 0.039, 9.24], [7.157, 0.763, 11.796], [0.013, 9.185, 12.827], [6.719, 10.214, 6.088], [3.318, 1.574, 5.83], [5.481, 2.404, 7.614], [7.839, 2.576, 14.974], [8.18, 1.001, 14.714], [8.514, 4.124, 6.215], [2.312, 0.689, 10.024], [6.064, 8.851, 5.464], [6.332, 3.79, 11.361], [7.407, 5.994, 18.041], [1.253, 4.799, 7.925], [3.067, 7.463, 11.705], [6.304, 2.412, 21.825], [8.867, 9.332, 19.467], [7.769, 2.41, 23.217], [7.167, 0.18, 15.669], [4.822, 5.972, 17.971], [1.051, 5.913, 21.828], [1.052, 9.417, 21.824], [1.054, 2.416, 21.834], [9.027, 9.426, 21.627], [3.815, 7.666, 23.584], [7.677, 4.005, 19.548], [2.334, 4.062, 19.74], [10.272, 5.947, 18.028], [6.622, 4.158, 23.647], [3.778, 9.427, 21.628], [0.976, 0.655, 18.389], [2.336, 0.705, 19.858], [3.814, 4.164, 23.594], [5.191, 7.661, 22.118], [7.774, 5.909, 23.216], [4.678, 7.583, 15.75], [1.377, 7.665, 23.637], [9.03, 2.413, 21.635], [5.185, 0.663, 22.117], [8.788, 2.323, 19.526], [10.371, 9.373, 18.038], [0.71, 3.978, 16.1], [10.436, 0.666, 22.119], [4.578, 0.708, 16.393], [6.266, 7.61, 18.446], [3.65, 9.528, 19.493], [6.627, 7.66, 23.643], [3.493, 5.803, 19.575], [3.528, 2.638, 15.996], [7.774, 9.414, 23.214], [3.568, 2.425, 19.487], [7.689, 0.641, 19.241], [4.888, 0.718, 19.824], [2.524, 5.913, 23.214], [6.301, 9.412, 21.828], [2.522, 2.414, 23.222], [9.061, 4.164, 23.591], [2.272, 5.634, 17.89], [1.37, 0.662, 23.646], [2.199, 2.287, 17.795], [4.923, 4.208, 19.984], [2.453, 7.675, 19.494], [5.002, 9.247, 17.922], [9.061, 0.662, 23.592], [10.188, 7.642, 19.948], [10.147, 0.601, 20.006], [8.86, 5.909, 19.51], [6.618, 0.663, 23.643], [4.559, 3.027, 17.771], [3.812, 0.666, 23.59], [1.373, 4.166, 23.648], [10.439, 7.665, 22.115], [6.477, 0.297, 17.528], [1.022, 7.618, 18.092], [10.438, 4.162, 22.123], [7.666, 7.666, 19.909], [9.028, 5.915, 21.631], [9.066, 7.666, 23.584], [3.781, 5.91, 21.631], [2.523, 9.417, 23.212], [3.779, 2.418, 21.636], [5.186, 4.159, 22.122], [7.548, 9.083, 17.833], [6.302, 5.908, 21.832], [0.854, 4.088, 18.168], [4.93, 7.669, 20.005], [10.161, 2.309, 18.087], [4.575, 10.019, 14.376], [3.552, 9.22, 15.991], [1.306, 3.142, 12.618], [6.21, 4.251, 18.146], [1.021, 1.784, 12.148], [4.664, 1.98, 14.454], [7.199, 3.065, 16.068], [3.503, 4.443, 15.279], [0.686, 0.246, 13.902], [1.738, 2.071, 15.053], [2.097, 7.594, 16.336], [10.155, 4.17, 19.938], [6.533, 4.225, 16.118], [7.196, 2.362, 17.341], [3.181, 6.103, 10.822], [2.431, 9.756, 17.805], [3.518, 6.116, 16.267], [1.942, 9.852, 14.93], [4.749, 0.716, 14.907], [7.078, 7.578, 12.368], [0.614, 3.587, 13.699], [0.968, 3.249, 15.012]]}, "structure_after_r2SCAN": {"cell_angstrom": [10.5, 10.5, 29.0], "elements": "O O O O Si O Si O O O O O Si O O Si Si Si O Si Si O O O Si O Si O O Si O O O Si O O O O O Si Si O O Si O O O O O Si Si O O O O O O Si Si O Si O O O Si Si O O Si O O Si O Hf Hf O O O O O O O O O O O O Hf O O Hf Hf O O O Hf Hf O O Hf O Hf Hf O Hf Hf Hf Hf O O Hf O Hf O O O O O O O O O O Hf O O O O Hf Hf Hf Hf O O O O Hf O Hf O O Hf O O O Zr B Zr O O B O Zr O O O O O O O Zr O B O O B", "tags": "0100111100100001010001101111000100100000111011001000101111110001101011012121122222111221122212221112111211211122221211112111212221121222222121111111111111111111111111", "positions_angstrom": [[7.958, 3.794, 7.712], [6.08, 8.425, 10.082], [5.118, 6.359, 5.412], [9.864, 5.05, 6.161], [2.89, 9.72, 9.593], [0.745, 2.872, 9.791], [3.394, 4.458, 10.933], [6.023, 10.087, 11.979], [9.252, 0.925, 7.863], [0.346, 1.408, 5.73], [4.805, 4.151, 11.634], [6.62, 9.999, 7.726], [1.799, 3.466, 8.674], [5.679, 4.941, 7.501], [5.818, 0.955, 5.553], [0.24, 7.621, 12.129], [1.825, 1.175, 6.408], [5.914, 8.48, 11.719], [1.164, 7.209, 6.619], [4.845, 2.131, 6.104], [5.746, 4.946, 5.868], [6.474, 3.703, 9.761], [6.662, 2.266, 11.877], [1.703, 10.051, 6.413], [0.94, 1.398, 10.44], [1.767, 7.124, 12.536], [8.057, 6.387, 11.842], [7.354, 4.913, 11.985], [5.318, 7.782, 7.741], [0.31, 5.913, 7.193], [3.46, 8.271, 6.067], [2.249, 3.832, 11.898], [8.858, 8.914, 8.892], [5.643, 9.071, 8.675], [2.817, 8.809, 10.899], [2.117, 8.838, 8.492], [7.311, 4.863, 5.403], [4.976, 3.59, 5.352], [1.847, 2.175, 7.696], [2.095, 8.552, 6.894], [9.396, 7.481, 9.471], [9.751, 0.324, 15.061], [7.783, 0.506, 10.246], [9.296, 1.217, 6.234], [9.53, 6.581, 12.556], [3.183, 3.793, 9.451], [4.357, 10.012, 8.993], [9.771, 6.56, 8.218], [8.264, 6.639, 10.252], [6.4, 3.652, 8.185], [5.002, 7.804, 6.141], [8.697, 2.614, 5.658], [0.142, 7.689, 10.49], [8.28, 0.032, 5.684], [10.284, 0.342, 10.144], [8.198, 0.512, 13.002], [4.576, 7.689, 12.226], [8.972, 0.032, 9.223], [7.162, 0.73, 11.76], [0.09, 9.106, 12.72], [6.719, 10.214, 6.088], [3.318, 1.574, 5.83], [5.481, 2.404, 7.614], [7.98, 2.287, 14.926], [8.234, 0.702, 14.637], [8.514, 4.124, 6.215], [2.312, 0.674, 10.002], [6.064, 8.851, 5.464], [6.359, 3.769, 11.363], [7.356, 5.604, 17.799], [1.253, 4.799, 7.925], [3.1, 7.397, 11.626], [6.265, 2.021, 21.574], [8.826, 8.952, 19.225], [7.73, 2.019, 22.966], [7.152, -0.078, 15.54], [4.765, 5.586, 17.749], [1.012, 5.522, 21.577], [1.012, 9.026, 21.574], [1.015, 2.025, 21.584], [8.988, 9.034, 21.376], [3.776, 7.275, 23.333], [7.633, 3.653, 19.364], [2.3, 3.67, 19.493], [10.222, 5.586, 17.813], [6.582, 3.767, 23.396], [3.739, 9.036, 21.377], [0.926, 0.269, 18.139], [2.298, 0.324, 19.61], [3.774, 3.773, 23.343], [5.152, 7.27, 21.867], [7.735, 5.518, 22.965], [4.664, 7.137, 15.562], [1.337, 7.274, 23.386], [8.99, 2.022, 21.384], [5.146, 0.272, 21.866], [8.734, 1.957, 19.268], [10.316, 8.992, 17.787], [0.652, 3.774, 15.937], [10.396, 0.274, 21.868], [4.564, 0.356, 16.221], [6.222, 7.224, 18.189], [3.591, 9.133, 19.255], [6.588, 7.269, 23.392], [3.449, 5.433, 19.34], [3.491, 2.236, 15.756], [7.735, 9.023, 22.963], [3.521, 2.033, 19.23], [7.646, 0.254, 19.075], [4.87, 0.336, 19.497], [2.484, 5.522, 22.963], [6.262, 9.021, 21.577], [2.483, 2.023, 22.971], [9.022, 3.773, 23.34], [2.216, 5.294, 17.678], [1.33, 0.271, 23.395], [2.158, 1.884, 17.523], [4.879, 3.815, 19.748], [2.411, 7.297, 19.268], [4.929, 8.837, 17.676], [9.022, 0.271, 23.341], [10.155, 7.274, 19.705], [10.111, 0.221, 19.749], [8.809, 5.531, 19.269], [6.579, 0.272, 23.392], [4.501, 2.67, 17.53], [3.772, 0.274, 23.339], [1.334, 3.775, 23.398], [10.4, 7.274, 21.864], [6.407, -0.045, 17.397], [0.985, 7.246, 17.853], [10.398, 3.771, 21.872], [7.626, 7.28, 19.653], [8.989, 5.524, 21.38], [9.026, 7.275, 23.333], [3.742, 5.519, 21.38], [2.483, 9.026, 22.961], [3.739, 2.026, 21.385], [5.147, 3.768, 21.871], [7.474, 8.734, 17.62], [6.263, 5.517, 21.581], [0.815, 3.723, 17.964], [4.895, 7.274, 19.756], [10.132, 1.941, 17.851], [4.703, 9.552, 14.283], [3.575, 8.813, 15.833], [1.303, 3.102, 12.504], [6.153, 3.888, 17.966], [1.015, 1.747, 12.078], [4.598, 1.516, 14.212], [7.223, 2.727, 15.956], [3.482, 4.039, 15.051], [0.753, 0.131, 13.824], [1.649, 1.934, 14.782], [2.069, 7.241, 16.075], [10.11, 3.786, 19.699], [6.448, 3.811, 15.932], [7.212, 2.032, 17.245], [3.213, 6.052, 10.721], [2.368, 9.335, 17.599], [3.453, 5.711, 16.036], [2.059, 9.763, 14.83], [4.772, 0.293, 14.741], [7.122, 7.61, 12.366], [0.58, 3.596, 13.542], [0.916, 3.134, 14.809]]}, "run_times": ["melt and quench of 2 cells with the learned potential PET-MAD, 64 runs (166 atoms): 2,030 to 6,661 s each on 4 vCPUs (AMD EPYC, Intel Xeon).", "r²SCAN relaxation, 127 runs (166 atoms): 93 to 760 s each on 16 vCPUs (AMD EPYC, Intel Xeon).", "HSE06 single point, 4 runs (166 atoms): 392 to 608 s each on 16 vCPUs (AMD EPYC)."]}